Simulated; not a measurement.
{"material": "ZnSe₀.₇₅Te₀.₂₅/InP on InP(110)", "family": "junctions between semiconductors of different families", "design": {"substrate": "InP", "face": "110", "first": "ZnSe0.75Te0.25", "second": "InP"}, "junction": "ZnSe₀.₇₅Te₀.₂₅/InP on InP(110)", "substrate": "InP", "face": "110", "method": "VASP. Each layer is strained to the substrate's lattice and relaxed in r²SCAN+rVV10. Its band edges are HSE06's, plus the shift that spin–orbit coupling gives the valence edge in r²SCAN. A superlattice of the two, relaxed in r²SCAN, lines them up. An alloy's conduction edge is the centre of its lowest unfolded valley. Its valence edge comes from the centre of its cell's three top levels, split again by the standard three-band formula, with its parents' calculated splitting under this strain and the cell's own strength of spin–orbit coupling.", "check_against_measurements": {"summary": "Against 14 measured junctions between families, the barrier for holes missed by 0.38 eV on average and by up to 0.75. Ten have germanium or its tin alloy as one side, six of them from one laboratory, and all ten steps came out too large in size. Only two join a III–V to a II–VI, and both came out about 0.2 eV too small. The other two, with silicon and copper chloride, came out 0.6 eV too small, and silicon-rich layers were left out of these rules after that was seen. Ten were measured on (001), where the offset depends on the interface's make-up, and all were calculated on (110). Barriers for electrons missed by 0.34 on average, their changes were no better than predicting none, and the gaps weren't scored.", "properties": {"barrier for holes": {"bar": "missed, with values 0.38 eV off on average against a bar of 0.34, though its error in a change is 0.17 where predicting no change has 0.49", "least_change_taken_as_resolved": "0.65 eV"}}, "failed": {"barrier for electrons": "an error in a change of 0.34 eV, against a bar of 0.17 and 0.33 for predicting no change"}}, "limits": "The atoms are at rest and the interfaces abrupt. Each layer is taken as coherent and uniform, whether or not it could be grown so. This method's gaps are mostly too small, by up to about 0.3 eV in cubic III–V compounds, 0.5 in cubic II–VI ones and 0.9 in ZnO, so it can close a narrow gap that is really open. Real interfaces between families mix and dope each other, which is left out. Against the centre of the top levels in cells of 256 atoms, in r²SCAN without spin–orbit coupling, an alloy's valence edge was mostly within 0.04 eV, but up to 0.12 too low in alloys of very unlike anions, whose highest, partly localised level lay up to 0.18 above it. The small cell also mixes the valleys, so the conduction edge can lie 0.3 eV above the cell's lowest level, and is then uncertain by about 0.1.", "definition": "A barrier is the step in energy that a carrier meets in passing from the first layer into the second, as the mean of the superlattice's two interfaces. For electrons it is the second layer's conduction edge less the first's, and for holes the first layer's valence edge less the second's.", "barriers_eV": {"HSE06": {"electrons": -0.27, "holes": -0.156}, "HSE06 with spin–orbit coupling": {"electrons": -0.27, "holes": -0.062}}, "alignment_as_calculated": "of type I, with both carriers in the second layer, though its smaller barrier is near enough to zero for the method's error to change the type", "first_layer": {"material": "ZnSe0.75Te0.25", "cell": "one special quasirandom structure of 32 atoms", "unstrained_a_by_Vegards_law_A": 5.757, "mean_strain_in_plane_percent": 2.22, "strain_along_growth_axis_percent": -1.43, "mean_tensile_stress_in_plane_GPa": 2.6, "mean_bond_lengths_A": {"Zn–Se": 2.487, "Zn–Te": 2.62}, "band_gap_eV": {"HSE06": 1.837, "HSE06 with spin–orbit coupling": 1.716}, "HSE06_valleys_above_conduction_edge_eV": {"Γ": [0.0], "L": [1.02, 1.02, 1.29, 1.29], "X": [1.52, 1.52, 1.44], "Δ": [1.6, 1.6, 1.54]}, "splitting_of_top_two_valence_bands_from_its_parents_under_this_strain_eV": 0.172, "small_cells_own_highest_level_above_the_valence_edge_eV": -0.019, "structure_before_relaxing": {"cell_A": [[8.323, 0.0, 0.0], [0.0, 11.77, 0.0], [0.0, 0.0, 8.035]], "symbols": ["Zn", "Se", "Zn", "Se", "Zn", "Se", "Zn", "Se", "Zn", "Se", "Zn", "Se", "Zn", "Te", "Zn", "Se", "Zn", "Se", "Zn", "Se", "Zn", "Te", "Zn", "Te", "Zn", "Se", "Zn", "Se", "Zn", "Te", "Zn", "Se"], "positions_A": [[0.0, 0.0, 1.004], [0.0, 1.471, 3.013], [2.081, 2.942, 3.013], [2.081, 4.414, 1.004], [0.0, 0.0, 5.022], [0.0, 1.471, 7.031], [2.081, 2.942, 7.031], [2.081, 4.414, 5.022], [0.0, 5.885, 1.004], [0.0, 7.356, 3.013], [2.081, 8.828, 3.013], [2.081, 10.299, 1.004], [0.0, 5.885, 5.022], [0.0, 7.356, 7.031], [2.081, 8.828, 7.031], [2.081, 10.299, 5.022], [4.161, 0.0, 1.004], [4.161, 1.471, 3.013], [6.242, 2.942, 3.013], [6.242, 4.414, 1.004], [4.161, 0.0, 5.022], [4.161, 1.471, 7.031], [6.242, 2.942, 7.031], [6.242, 4.414, 5.022], [4.161, 5.885, 1.004], [4.161, 7.356, 3.013], [6.242, 8.828, 3.013], [6.242, 10.299, 1.004], [4.161, 5.885, 5.022], [4.161, 7.356, 7.031], [6.242, 8.828, 7.031], [6.242, 10.299, 5.022]]}, "structure_after_relaxing": {"cell_A": [[8.323, 0.0, 0.0], [0.0, 11.77, 0.0], [0.0, 0.0, 8.025]], "symbols": ["Zn", "Se", "Zn", "Se", "Zn", "Se", "Zn", "Se", "Zn", "Se", "Zn", "Se", "Zn", "Te", "Zn", "Se", "Zn", "Se", "Zn", "Se", "Zn", "Te", "Zn", "Te", "Zn", "Se", "Zn", "Se", "Zn", "Te", "Zn", "Se"], "positions_A": [[0.017, -0.006, 1.014], [0.011, 1.457, 2.996], [2.066, 2.878, 3.003], [2.063, 4.398, 1.048], [-0.0, 0.004, 5.0], [0.019, 1.46, 7.033], [1.996, 2.992, 7.024], [2.068, 4.398, 4.967], [0.004, 5.813, 1.105], [0.014, 7.4, 2.99], [2.063, 8.805, 3.003], [2.06, 10.34, 1.061], [0.092, 5.885, 4.909], [0.02, 7.401, 7.036], [2.082, 9.007, 7.027], [2.068, 10.349, 4.961], [4.146, -0.103, 1.105], [4.141, 1.462, 2.991], [6.242, 2.798, 2.938], [6.258, 4.402, 1.062], [4.167, -0.066, 4.911], [4.147, 1.459, 7.038], [6.334, 2.916, 7.128], [6.253, 4.406, 4.985], [4.154, 5.792, 1.09], [4.148, 7.402, 2.983], [6.261, 8.799, 3.008], [6.262, 10.342, 1.051], [4.069, 5.879, 4.912], [4.145, 7.401, 7.035], [6.246, 8.969, 7.021], [6.26, 10.342, 4.965]]}}, "second_layer": {"material": "InP", "cell": "four atoms", "unstrained_a_by_Vegards_law_A": 5.885, "mean_strain_in_plane_percent": 0.0, "strain_along_growth_axis_percent": -0.0, "mean_tensile_stress_in_plane_GPa": -0.0, "mean_bond_lengths_A": {"In–P": 2.548}, "band_gap_eV": {"HSE06": 1.411, "HSE06 with spin–orbit coupling": 1.384}, "HSE06_valleys_above_conduction_edge_eV": {"Γ": [0.0], "L": [0.81, 0.81, 0.81, 0.81], "X": [0.97, 0.97, 0.97], "Δ": [1.04, 1.04, 1.04]}, "r2SCAN_splitting_of_top_two_valence_bands_eV": 0.0, "structure_before_relaxing": {"cell_A": [[4.161, 0.0, 0.0], [0.0, 5.885, 0.0], [0.0, 0.0, 4.161]], "symbols": ["In", "P", "In", "P"], "positions_A": [[0.0, 0.0, 1.04], [0.0, 1.471, 3.121], [2.081, 2.942, 3.121], [2.081, 4.414, 1.04]]}, "structure_after_relaxing": {"cell_A": [[4.161, 0.0, 0.0], [0.0, 5.885, 0.0], [0.0, 0.0, 4.161]], "symbols": ["In", "P", "In", "P"], "positions_A": [[0.0, 0.0, 1.04], [0.0, 1.471, 3.121], [2.081, 2.942, 3.121], [2.081, 4.414, 1.04]]}}, "superlattice_before_relaxing": {"cell_A": [[8.323, 0.0, 0.0], [0.0, 11.77, 0.0], [0.0, 0.0, 32.695]], "symbols": ["Zn", "Se", "Zn", "Se", "Zn", "Se", "Zn", "Se", "Zn", "Se", "Zn", "Se", "Zn", "Te", "Zn", "Se", "Zn", "Se", "Zn", "Se", "Zn", "Te", "Zn", "Te", "Zn", "Se", "Zn", "Se", "Zn", "Te", "Zn", "Se", "Zn", "Se", "Zn", "Se", "Zn", "Se", "Zn", "Se", "Zn", "Se", "Zn", "Se", "Zn", "Te", "Zn", "Se", "Zn", "Se", "Zn", "Se", "Zn", "Te", "Zn", "Te", "Zn", "Se", "Zn", "Se", "Zn", "Te", "Zn", "Se", "In", "P", "In", "P", "In", "P", "In", "P", "In", "P", "In", "P", "In", "P", "In", "P", "In", "P", "In", "P", "In", "P", "In", "P", "In", "P", "In", "P", "In", "P", "In", "P", "In", "P", "In", "P", "In", "P", "In", "P", "In", "P", "In", "P", "In", "P", "In", "P", "In", "P", "In", "P", "In", "P", "In", "P", "In", "P", "In", "P", "In", "P", "In", "P"], "positions_A": [[0.017, 11.764, 1.014], [0.011, 1.457, 2.996], [2.066, 2.878, 3.003], [2.063, 4.398, 1.048], [8.323, 0.004, 5.0], [0.019, 1.46, 7.033], [1.996, 2.992, 7.024], [2.068, 4.398, 4.967], [0.004, 5.813, 1.105], [0.014, 7.4, 2.99], [2.063, 8.805, 3.003], [2.06, 10.34, 1.061], [0.092, 5.885, 4.909], [0.02, 7.401, 7.036], [2.082, 9.007, 7.027], [2.068, 10.349, 4.961], [4.146, 11.667, 1.105], [4.141, 1.462, 2.991], [6.242, 2.798, 2.938], [6.258, 4.402, 1.062], [4.167, 11.704, 4.911], [4.147, 1.459, 7.038], [6.334, 2.916, 7.128], [6.253, 4.406, 4.985], [4.154, 5.792, 1.09], [4.148, 7.402, 2.983], [6.261, 8.799, 3.008], [6.262, 10.342, 1.051], [4.069, 5.879, 4.912], [4.145, 7.401, 7.035], [6.246, 8.969, 7.021], [6.26, 10.342, 4.965], [0.017, 11.764, 9.039], [0.011, 1.457, 11.021], [2.066, 2.878, 11.028], [2.063, 4.398, 9.073], [8.323, 0.004, 13.025], [0.019, 1.46, 15.058], [1.996, 2.992, 15.049], [2.068, 4.398, 12.992], [0.004, 5.813, 9.13], [0.014, 7.4, 11.015], [2.063, 8.805, 11.028], [2.06, 10.34, 9.085], [0.092, 5.885, 12.934], [0.02, 7.401, 15.061], [2.082, 9.007, 15.052], [2.068, 10.349, 12.986], [4.146, 11.667, 9.129], [4.141, 1.462, 11.016], [6.242, 2.798, 10.963], [6.258, 4.402, 9.087], [4.167, 11.704, 12.936], [4.147, 1.459, 15.063], [6.334, 2.916, 15.153], [6.253, 4.406, 13.009], [4.154, 5.792, 9.115], [4.148, 7.402, 11.008], [6.261, 8.799, 11.033], [6.262, 10.342, 9.076], [4.069, 5.879, 12.937], [4.145, 7.401, 15.06], [6.246, 8.969, 15.045], [6.26, 10.342, 12.99], [0.0, 0.0, 17.09], [0.0, 1.471, 19.171], [2.081, 2.942, 19.171], [2.081, 4.414, 17.09], [0.0, 0.0, 21.251], [0.0, 1.471, 23.332], [2.081, 2.942, 23.332], [2.081, 4.414, 21.251], [0.0, 0.0, 25.413], [0.0, 1.471, 27.493], [2.081, 2.942, 27.493], [2.081, 4.414, 25.413], [0.0, 0.0, 29.574], [0.0, 1.471, 31.655], [2.081, 2.942, 31.655], [2.081, 4.414, 29.574], [0.0, 5.885, 17.09], [0.0, 7.356, 19.171], [2.081, 8.828, 19.171], [2.081, 10.299, 17.09], [0.0, 5.885, 21.251], [0.0, 7.356, 23.332], [2.081, 8.828, 23.332], [2.081, 10.299, 21.251], [0.0, 5.885, 25.413], [0.0, 7.356, 27.493], [2.081, 8.828, 27.493], [2.081, 10.299, 25.413], [0.0, 5.885, 29.574], [0.0, 7.356, 31.655], [2.081, 8.828, 31.655], [2.081, 10.299, 29.574], [4.161, 0.0, 17.09], [4.161, 1.471, 19.171], [6.242, 2.942, 19.171], [6.242, 4.414, 17.09], [4.161, 0.0, 21.251], [4.161, 1.471, 23.332], [6.242, 2.942, 23.332], [6.242, 4.414, 21.251], [4.161, 0.0, 25.413], [4.161, 1.471, 27.493], [6.242, 2.942, 27.493], [6.242, 4.414, 25.413], [4.161, 0.0, 29.574], [4.161, 1.471, 31.655], [6.242, 2.942, 31.655], [6.242, 4.414, 29.574], [4.161, 5.885, 17.09], [4.161, 7.356, 19.171], [6.242, 8.828, 19.171], [6.242, 10.299, 17.09], [4.161, 5.885, 21.251], [4.161, 7.356, 23.332], [6.242, 8.828, 23.332], [6.242, 10.299, 21.251], [4.161, 5.885, 25.413], [4.161, 7.356, 27.493], [6.242, 8.828, 27.493], [6.242, 10.299, 25.413], [4.161, 5.885, 29.574], [4.161, 7.356, 31.655], [6.242, 8.828, 31.655], [6.242, 10.299, 29.574]]}, "superlattice_after_relaxing": {"cell_A": [[8.323, 0.0, 0.0], [0.0, 11.77, 0.0], [0.0, 0.0, 32.695]], "symbols": ["Zn", "Se", "Zn", "Se", "Zn", "Se", "Zn", "Se", "Zn", "Se", "Zn", "Se", "Zn", "Te", "Zn", "Se", "Zn", "Se", "Zn", "Se", "Zn", "Te", "Zn", "Te", "Zn", "Se", "Zn", "Se", "Zn", "Te", "Zn", "Se", "Zn", "Se", "Zn", "Se", "Zn", "Se", "Zn", "Se", "Zn", "Se", "Zn", "Se", "Zn", "Te", "Zn", "Se", "Zn", "Se", "Zn", "Se", "Zn", "Te", "Zn", "Te", "Zn", "Se", "Zn", "Se", "Zn", "Te", "Zn", "Se", "In", "P", "In", "P", "In", "P", "In", "P", "In", "P", "In", "P", "In", "P", "In", "P", "In", "P", "In", "P", "In", "P", "In", "P", "In", "P", "In", "P", "In", "P", "In", "P", "In", "P", "In", "P", "In", "P", "In", "P", "In", "P", "In", "P", "In", "P", "In", "P", "In", "P", "In", "P", "In", "P", "In", "P", "In", "P", "In", "P", "In", "P", "In", "P"], "positions_A": [[0.011, 11.788, 0.946], [0.014, 1.475, 2.957], [2.067, 2.908, 2.99], [2.077, 4.479, 1.07], [8.323, 0.046, 4.968], [0.02, 1.488, 7.007], [1.994, 3.023, 7.003], [2.062, 4.424, 4.946], [-0.003, 5.915, 0.939], [0.015, 7.424, 2.923], [2.068, 8.836, 2.997], [2.081, 10.357, 1.043], [0.089, 5.913, 4.849], [0.013, 7.424, 6.986], [2.081, 9.022, 7.001], [2.062, 10.38, 4.941], [4.149, 11.785, 0.918], [4.134, 1.475, 2.915], [6.236, 2.814, 2.888], [6.235, 4.472, 1.034], [4.166, 11.726, 4.853], [4.144, 1.487, 6.983], [6.332, 2.937, 7.081], [6.255, 4.425, 4.933], [4.153, 5.924, 0.952], [4.143, 7.427, 2.946], [6.251, 8.811, 3.015], [6.239, 10.359, 1.068], [4.07, 5.891, 4.866], [4.147, 7.425, 6.987], [6.242, 9.0, 6.991], [6.263, 10.377, 4.942], [0.018, 11.78, 9.007], [0.011, 1.488, 10.977], [2.065, 2.91, 10.991], [2.062, 4.433, 9.041], [8.324, 0.022, 12.963], [0.019, 1.516, 14.976], [1.991, 3.078, 15.076], [2.067, 4.42, 12.959], [-0.006, 5.835, 9.079], [0.014, 7.42, 10.972], [2.065, 8.831, 10.994], [2.066, 10.366, 9.051], [0.091, 5.895, 12.886], [0.021, 7.474, 14.98], [2.088, 9.097, 15.09], [2.066, 10.367, 12.957], [4.151, 11.703, 9.078], [4.136, 1.485, 10.979], [6.234, 2.823, 10.932], [6.25, 4.423, 9.047], [4.166, 11.708, 12.891], [4.146, 1.529, 14.979], [6.338, 2.989, 15.196], [6.254, 4.422, 12.99], [4.154, 5.826, 9.069], [4.147, 7.422, 10.972], [6.26, 8.817, 10.999], [6.261, 10.366, 9.046], [4.069, 5.884, 12.893], [4.151, 7.474, 14.972], [6.248, 9.068, 15.071], [6.262, 10.364, 12.951], [0.005, -0.027, 17.185], [0.0, 1.468, 19.227], [2.081, 2.93, 19.175], [2.062, 4.334, 17.048], [0.003, -0.037, 21.289], [0.003, 1.443, 23.366], [2.082, 2.92, 23.354], [2.085, 4.396, 21.272], [0.002, -0.022, 25.454], [0.001, 1.439, 27.542], [2.081, 2.915, 27.524], [2.081, 4.386, 25.443], [0.001, -0.02, 29.64], [-0.002, 1.4, 31.756], [2.08, 2.848, 31.629], [2.081, 4.388, 29.609], [0.003, 5.789, 17.252], [0.0, 7.341, 19.245], [2.079, 8.807, 19.157], [2.071, 10.287, 17.083], [0.003, 5.866, 21.321], [0.003, 7.339, 23.391], [2.082, 8.808, 23.359], [2.086, 10.262, 21.266], [0.002, 5.859, 25.464], [0.001, 7.328, 27.543], [2.081, 8.801, 27.521], [2.081, 10.275, 25.444], [-0.001, 5.865, 29.632], [-0.004, 7.281, 31.744], [2.079, 8.724, 31.619], [2.08, 10.271, 29.606], [4.162, -0.087, 17.276], [4.165, 1.47, 19.264], [6.245, 2.935, 19.216], [6.262, 4.33, 17.098], [4.162, -0.029, 21.319], [4.162, 1.447, 23.388], [6.244, 2.916, 23.366], [6.241, 4.402, 21.298], [4.162, -0.026, 25.464], [4.162, 1.441, 27.542], [6.244, 2.912, 27.518], [6.244, 4.388, 25.446], [4.16, -0.02, 29.631], [4.162, 1.4, 31.739], [6.241, 2.85, 31.606], [6.242, 4.39, 29.593], [4.162, 5.752, 17.213], [4.165, 7.333, 19.204], [6.248, 8.815, 19.146], [6.257, 10.285, 17.057], [4.162, 5.878, 21.301], [4.162, 7.338, 23.382], [6.244, 8.808, 23.356], [6.241, 10.264, 21.26], [4.162, 5.858, 25.458], [4.162, 7.327, 27.54], [6.244, 8.802, 27.523], [6.244, 10.275, 25.443], [4.162, 5.866, 29.633], [4.162, 7.281, 31.747], [6.24, 8.734, 31.632], [6.242, 10.273, 29.61]]}, "run_times": ["r²SCAN+rVV10 relaxation of a strained layer in VASP, 2 runs (4 to 32 atoms): 53 to 1,701 s each on 16 vCPUs (AMD EPYC, Intel Xeon).", "r²SCAN and HSE06 levels of a strained layer in VASP, 2 runs (4 to 32 atoms): 90 to 2,224 s each on 16 vCPUs (AMD EPYC, Intel Xeon).", "r²SCAN levels of a strained layer, without and with spin–orbit coupling, in VASP, 2 runs (4 to 32 atoms): 52 to 566 s each on 16 vCPUs (AMD EPYC, Intel Xeon).", "r²SCAN relaxation of the superlattice in VASP (128 atoms): 3,293 s on 60 vCPUs (Intel Xeon)."]}